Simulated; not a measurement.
{"material": "amorphous Ti₀.₈P₀.₂O₂.₁ on Ge", "family": "amorphous insulators on silicon, germanium and other cubic channels", "design": {"channel": "Ge", "host": "Ti", "guest": "P", "share": 0.2, "nitrogen": 0}, "what": "one cell of amorphous Ti₀.₈P₀.₂O₂.₁", "formula": "Ti24O63P6", "method": "Quenched from the melt with the learned potential PET-MAD, which also gave the vibrations, and relaxed with its cell in r²SCAN (our DFT code). The gap with vibrations is from one snapshot, so its difference from the gap at rest is noisy. A gap is at Γ. It passes over one filled level for every 20 anions, and up to as many empty ones that are spread over fewer than ten atoms. The number of empty levels that are passed over is 2 in r²SCAN, 2 in HSE06, and in dielectric-dependent PBE0 2 at rest and 1 in the snapshot. So those four gaps may not all end on the same level. With 1 empty level passed over in each, and the same filled ones, the gaps would be 3.37, 4.57, 5.63 and 5.46 eV. Our DFT code is version 0.2.0, and VASP is version 6.6.1, in our patched build r10. PET-MAD gives forces in two ways, as the gradient of its energy and by a quicker direct prediction, which needn't agree with it. This cell was quenched with the gradient, and the glasses in the method's own check against measurements with the direct forces. The optical permittivity is from r²SCAN in VASP.", "check_against_measurements": {"summary": "This method failed its check, against internal photoemission from one group on 12 channels and photoemission from seven groups on silicon. Between channels, a change in the insulator's conduction edge over the channel's valence edge was 0.68 eV off (root mean square), where 0.5 was allowed and predicting no change gives 0.70. A change of insulator was 0.69 eV off for electrons, against 0.64, and 0.87 for holes, against 0.92. Without silica, both were about twice as far off as predicting no change. Against internal photoemission, the conduction edges of insulators other than silica lay 0.5 eV too low on silicon, on average, and 0.5 eV too high on germanium. Barriers for holes were 0.7 eV too high on average, and Al₂O₃'s and HfO₂'s on silicon 0.9 to 2.3 eV too high. Nine of the alloy channels weren't compared, SiGe among them. The channel's gap, which the barrier for electrons subtracts, is unchecked, as are the density, the permittivity and the bonds.", "properties": {}}, "caveats": ["By our own rule, a cell is partly crystallised if its cations' strongest Bragg peak is over half a perfect crystal's. Glassy ones have 0.15 to 0.4 of it, and some lie between.", "The hybrid's gaps of these glasses can miss those of real films by about 2 eV either way. Silica's is 9.9 eV against a measured 8.9 (Afanas'ev and Stesmans, 2000)."], "quench_ps": 14.4, "partly_crystallised": false, "density_g_cm3": 2.757, "optical_permittivity_zz": 3.586, "gap_ev": {"r2scan": 3.489, "hse06": 4.699, "dielectric_dependent_pbe0": 5.756, "dielectric_dependent_pbe0_with_vibrations": 5.462}, "cations": {"P": {"anions_around": 4.0, "median_bond_angstrom": 1.535}, "Ti": {"anions_around": 4.708, "median_bond_angstrom": 1.874}}, "largest_force_left_ev_angstrom": 0.052, "structure_from_learned_potential": {"lattice_angstrom": [[11.261, 0.0, 0.0], [0.0, 11.261, 0.0], [0.0, 0.0, 11.261]], "sites_fractional": [["O", 0.99, 0.654, 0.4307], ["O", 0.013, 0.8398, 0.6319], ["O", 0.2943, 0.1245, 0.9093], ["Ti", 0.1193, 0.2145, 0.6372], ["O", 0.3694, 0.9605, 0.8067], ["Ti", 0.8997, 0.9996, 0.2943], ["Ti", 0.1761, 0.6999, 0.8562], ["Ti", 0.0785, 0.5619, 0.3301], ["O", 0.759, 0.0734, 0.2778], ["O", 0.6219, 0.1676, 0.0698], ["O", 0.3991, 0.6625, 0.4137], ["O", 0.0245, 0.7234, 0.8661], ["O", 0.7503, 0.7232, 0.4673], ["Ti", 0.4558, 0.7437, 0.2872], ["Ti", 0.5661, 0.6176, 0.066], ["O", 0.5716, 0.8503, 0.8303], ["O", 0.3471, 0.55, 0.5946], ["O", 0.0208, 0.1726, 0.0147], ["O", 0.2646, 0.7791, 0.9792], ["Ti", 0.844, 0.376, 0.279], ["Ti", 0.3044, 0.9637, 0.9812], ["O", 0.8837, 0.3465, 0.1203], ["O", 0.6502, 0.0963, 0.7549], ["O", 0.8254, 0.4362, 0.8734], ["O", 0.8641, 0.6803, 0.6707], ["O", 0.2016, 0.0829, 0.7098], ["O", 0.4926, 0.1286, 0.2852], ["Ti", 0.6411, 0.1727, 0.2287], ["O", 0.0107, 0.4295, 0.3011], ["O", 0.8571, 0.2755, 0.4119], ["P", 0.1504, 0.0821, 0.4001], ["O", 0.4091, 0.1624, 0.7116], ["O", 0.0175, 0.5047, 0.7322], ["O", 0.3491, 0.8997, 0.5862], ["O", 0.4043, 0.6479, 0.1454], ["Ti", 0.1943, 0.8561, 0.5911], ["O", 0.4984, 0.7121, 0.6588], ["O", 0.1642, 0.9735, 0.0466], ["O", 0.6862, 0.3185, 0.2617], ["O", 0.9326, 0.9538, 0.1438], ["Ti", 0.9301, 0.3052, 0.9785], ["O", 0.4074, 0.9872, 0.0958], ["O", 0.2229, 0.5239, 0.4099], ["O", 0.9677, 0.2144, 0.6398], ["Ti", 0.526, 0.5482, 0.6467], ["Ti", 0.4018, 0.0039, 0.2602], ["Ti", 0.8158, 0.2627, 0.5603], ["O", 0.9694, 0.9514, 0.8703], ["O", 0.6679, 0.5375, 0.7499], ["O", 0.7679, 0.0922, 0.5632], ["P", 0.2958, 0.6092, 0.4878], ["Ti", 0.8438, 0.5248, 0.7219], ["O", 0.2103, 0.7144, 0.511], ["Ti", 0.6826, 0.135, 0.9263], ["Ti", 0.2578, 0.7195, 0.1358], ["P", 0.671, 0.8416, 0.9226], ["O", 0.593, 0.528, 0.5061], ["O", 0.5951, 0.6596, 0.26], ["Ti", 0.0089, 0.0146, 0.0137], ["O", 0.9043, 0.8868, 0.4039], ["P", 0.7056, 0.0151, 0.6545], ["Ti", 0.6589, 0.4567, 0.9002], ["O", 0.2573, 0.0696, 0.3179], ["Ti", 0.9066, 0.7606, 0.5138], ["P", 0.114, 0.4432, 0.8023], ["Ti", 0.683, 0.6053, 0.3921], ["Ti", 0.9177, 0.8264, 0.7778], ["O", 0.0356, 0.096, 0.329], ["O", 0.1675, 0.194, 0.4795], ["O", 0.7975, 0.5222, 0.3225], ["O", 0.209, 0.5355, 0.8382], ["Ti", 0.4788, 0.8632, 0.6846], ["O", 0.4743, 0.4045, 0.7076], ["O", 0.1723, 0.3463, 0.721], ["Ti", 0.5484, 0.2663, 0.7137], ["O", 0.8237, 0.1927, 0.918], ["O", 0.5181, 0.5596, 0.9295], ["O", 0.0666, 0.3844, 0.9143], ["O", 0.6512, 0.2816, 0.5984], ["P", 0.3202, 0.0886, 0.7805], ["O", 0.7926, 0.9249, 0.7025], ["O", 0.6121, 0.2959, 0.8675], ["O", 0.3039, 0.8256, 0.2428], ["O", 0.5036, 0.8918, 0.3208], ["O", 0.1412, 0.974, 0.4809], ["O", 0.2213, 0.7896, 0.7395], ["O", 0.8364, 0.4217, 0.6053], ["O", 0.5956, 0.9503, 0.6023], ["O", 0.6836, 0.51, 0.0565], ["O", 0.7012, 0.9691, 0.9618], ["O", 0.1349, 0.6351, 0.1911], ["O", 0.7827, 0.7766, 0.8817], ["O", 0.6202, 0.7714, 0.0305]]}, "structure_after_r2scan": {"lattice_angstrom": [[11.14, 0.045, 0.176], [0.045, 11.214, 0.036], [0.176, 0.036, 11.296]], "sites_fractional": [["O", 0.9898, 0.6494, 0.4363], ["O", 0.0189, 0.8392, 0.6372], ["O", 0.2803, 0.1217, 0.9075], ["Ti", 0.1209, 0.214, 0.632], ["O", 0.365, 0.9599, 0.805], ["Ti", 0.8949, 0.9974, 0.3028], ["Ti", 0.1823, 0.6947, 0.8567], ["Ti", 0.0811, 0.559, 0.3323], ["O", 0.7542, 0.0758, 0.2902], ["O", 0.6472, 0.1777, 0.0732], ["O", 0.4027, 0.6643, 0.4126], ["O", 0.0289, 0.7219, 0.866], ["O", 0.7495, 0.7193, 0.4719], ["Ti", 0.4571, 0.7485, 0.2852], ["Ti", 0.5617, 0.6178, 0.0638], ["O", 0.5696, 0.8503, 0.8302], ["O", 0.3466, 0.5508, 0.594], ["O", 0.0095, 0.1664, 0.0312], ["O", 0.2682, 0.7764, 0.9783], ["Ti", 0.8466, 0.3794, 0.2782], ["Ti", 0.3013, 0.9608, 0.9803], ["O", 0.8772, 0.3511, 0.1171], ["O", 0.6487, 0.0979, 0.7542], ["O", 0.8215, 0.4387, 0.8726], ["O", 0.8657, 0.6828, 0.6754], ["O", 0.1961, 0.0793, 0.7076], ["O", 0.487, 0.1379, 0.2737], ["Ti", 0.6432, 0.1793, 0.2331], ["O", 0.0167, 0.4263, 0.2974], ["O", 0.8621, 0.2788, 0.4123], ["P", 0.1483, 0.0813, 0.3961], ["O", 0.4028, 0.164, 0.7122], ["O", 0.0198, 0.503, 0.7328], ["O", 0.3527, 0.9015, 0.5855], ["O", 0.4046, 0.6438, 0.1502], ["Ti", 0.1952, 0.8558, 0.5923], ["O", 0.503, 0.7119, 0.6545], ["O", 0.1612, 0.968, 0.0558], ["O", 0.6859, 0.3238, 0.2726], ["O", 0.925, 0.9444, 0.153], ["Ti", 0.9294, 0.2991, 0.9786], ["O", 0.4105, 0.9897, 0.0849], ["O", 0.2271, 0.5234, 0.4097], ["O", 0.9683, 0.2159, 0.6417], ["Ti", 0.5265, 0.5473, 0.6451], ["Ti", 0.4018, 0.0094, 0.2495], ["Ti", 0.8179, 0.2652, 0.5603], ["O", 0.9707, 0.9496, 0.8791], ["O", 0.6673, 0.5369, 0.7468], ["O", 0.7727, 0.0942, 0.5629], ["P", 0.2971, 0.6096, 0.4869], ["Ti", 0.8437, 0.5246, 0.7229], ["O", 0.2096, 0.7156, 0.5093], ["Ti", 0.6875, 0.1386, 0.9239], ["Ti", 0.2589, 0.72, 0.1363], ["P", 0.6671, 0.8431, 0.922], ["O", 0.5934, 0.5228, 0.5027], ["O", 0.599, 0.6658, 0.2589], ["Ti", 0.0042, 0.0075, 0.0242], ["O", 0.9033, 0.8879, 0.4153], ["P", 0.709, 0.0166, 0.6553], ["Ti", 0.6538, 0.4551, 0.8985], ["O", 0.2533, 0.071, 0.3071], ["Ti", 0.9045, 0.7568, 0.52], ["P", 0.1164, 0.4383, 0.7987], ["Ti", 0.6824, 0.607, 0.39], ["Ti", 0.9219, 0.8278, 0.7825], ["O", 0.0313, 0.094, 0.3298], ["O", 0.1657, 0.1945, 0.473], ["O", 0.803, 0.5287, 0.3174], ["O", 0.2109, 0.528, 0.8388], ["Ti", 0.4799, 0.8631, 0.6829], ["O", 0.4707, 0.4073, 0.7167], ["O", 0.1773, 0.3442, 0.7139], ["Ti", 0.5444, 0.2672, 0.7159], ["O", 0.831, 0.1938, 0.8986], ["O", 0.5163, 0.5672, 0.9262], ["O", 0.0669, 0.3726, 0.9085], ["O", 0.6498, 0.2846, 0.5995], ["P", 0.3127, 0.0873, 0.7795], ["O", 0.7978, 0.9283, 0.7051], ["O", 0.608, 0.2934, 0.8692], ["O", 0.3035, 0.8284, 0.2393], ["O", 0.5021, 0.8991, 0.3141], ["O", 0.1445, 0.9735, 0.4783], ["O", 0.2302, 0.7804, 0.7364], ["O", 0.8392, 0.4242, 0.6044], ["O", 0.6018, 0.9497, 0.6025], ["O", 0.6743, 0.5027, 0.0552], ["O", 0.6968, 0.9711, 0.9594], ["O", 0.1335, 0.6374, 0.1934], ["O", 0.7815, 0.7765, 0.883], ["O", 0.6143, 0.7743, 0.0316]]}, "run_times": ["r²SCAN and HSE06 on the channel's crystal in our DFT code (8 atoms): 44 s on 16 vCPUs (Intel Xeon).", "melt and quench of the insulator on the channel with PET-MAD, 10 runs (228 atoms): 474 to 2,053 s each on 16 vCPUs (AMD EPYC, Intel Xeon).", "r²SCAN relaxation of the stack in our DFT code, 10 runs (228 atoms): 266 to 1,125 s each on 16 vCPUs (AMD EPYC, Intel Xeon).", "melt, quench and vibrations of the glass with PET-MAD, on its energy's gradient, 6 runs (93 atoms): 2,899 to 3,163 s each on 4 vCPUs (AMD EPYC).", "r²SCAN relaxation of the glass in our DFT code, 6 runs (93 atoms): 155 to 755 s each on 16 vCPUs (AMD EPYC, Intel Xeon).", "levels of the glass in our DFT code, once with HSE06 and twice with dielectric-dependent PBE0, 6 runs (93 atoms): 231 to 374 s each on 16 vCPUs (AMD EPYC, Intel Xeon)."]}